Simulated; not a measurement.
{"formula": "Ta3NbRu", "space_group": "C2/m", "property": "optical response and colour of a metal", "method": {"name": "r²SCAN", "program": "dft", "known_error": "In our tests on 21 metals, its reflectance near 633 nm missed the measured one by 4 percentage points in the median, but by 19 to 28 in copper, TiN and AuAl₂, and in an earlier test by 38 in VN."}, "notes": ["The spectrum is that of independent particles, without local fields or spin–orbit coupling. The free electrons' damping isn't calculated, but taken as 0.1 eV. The transitions between bands are smeared by 0.1 eV, and their lifetimes, which would smooth peaks and dips, are left out.", "A reflectance is a flat surface's at normal incidence, and the colour is that of its mirror reflection in daylight. They and ε are means over polarisations. The film is free-standing and has that mean ε, and the sunlight is AM1.5G. The sphere is far smaller than the wavelength, and a value for a range is a mean over photon energy.", "The lowest plasmon is taken as the first energy at which ε₁ rises through zero with an ε₂ under 2, or under 5 if that zero is sharp. The strongest peak of energy loss can lie far higher. Over 8 eV ε₁ often grazes zero, so the plasmon can be many eV wide, and another zero could have counted. Its energy hasn't been tested against measurement."], "values": {"unscreened_plasma_energy_of_free_electrons_eV": 4.33, "least_unscreened_plasma_energy_over_polarisations_eV": 3.69, "polarisation_of_plasmon_and_onset": "in the direction in which the crystal conducts best", "lowest_plasmon_eV": 22.88, "interband_onset_eV": null, "reflectance_percent": {"450 nm": 57, "550 nm": 61, "633 nm": 63, "650 nm": 63}, "permittivity_at_633_nm": {"ε1": -5.3, "ε2": 29}, "interband_ε2": {"0.5 eV": 116, "0.75 eV": 69, "1 eV": 51, "1.25 eV": 45, "1.5 eV": 39, "2 eV": 28, "3 eV": 19, "5 eV": 15}, "plasmonic_quality_−ε1/ε2_at_633_nm": 0.18, "colour_CIELAB": {"L*": 82, "a*": 0, "b*": 4, "C*": 4}, "sunlight_absorbed_by_an_opaque_piece_percent": 35, "daylight_through_a_10_nm_film_percent": 16, "width_of_hyperbolic_range_eV": 0.0, "absorption_of_a_small_sphere_in_water_um2_per_um3": {"400 to 700 nm": 12, "700 to 1350 nm": 3.4}, "mean_interband_ε2_from_800_to_2500_nm": 58}, "structure": {"cell": {"a": 9.764, "b": 4.565, "c": 7.911, "beta": 104.91}, "sites": [["Ta", "4i", 0.0565, 0, 0.3449], ["Ta", "4i", 0.2488, 0, 0.7558], ["Ta", "4i", 0.4408, 0, 0.1417], ["Nb", "4i", 0.3542, 0, 0.4526], ["Ru", "4i", 0.1555, 0, 0.0533]], "relaxed_in": "r²SCAN", "starting_structure": "a calculated one from the Alexandria database"}, "ground_state": {"method": "r²SCAN", "program": "dft", "energy_above_hull_meV_per_atom": 50, "magnetic_order": "none"}, "notes_on_the_results": {"notes": ["The free electrons' plasma energy is 4.33 eV (4.7 at 4° from c, 4.5 along b and 3.7 nearly perpendicular to the bc plane). The plasmon is given for light polarised in the direction in which the crystal conducts best. With the transitions between bands, the lowest plasmon lies at 22.88 eV, where that polarisation's ε₁ rises through zero and ε₂, with the free electrons' part, is 0.48.", "For light polarised in the direction in which the crystal conducts best, the ε₂ of the transitions between bands is already over 1 at 0.3 eV, the lowest energy that is looked at, so no onset is given. A clear window, in which it stays under 1 just above the plasmon, is looked for only where the plasmon lies under 5 eV.", "At 633 nm, depending on the polarisation, the reflectance runs from 60 to 65%, a contrast of 5 points.", "The absorption of a small sphere of it in water has no strong, clear peak between 0.5 and 5 eV, but rises to 35 μm² per μm³ by 5 eV. The sphere's plasmon needs ε₁ near −3.5 and a small ε₂.", "From 3.77 eV to 4.87 eV, ε₁ is negative for one polarisation and positive for another, and that is the widest of several such stretches. But to count as hyperbolic it has to be larger in size than ε₂ in both, and no such range is 0.05 eV wide. Within that stretch it comes nearest at 4.60 eV, where ε is −1.8 + 14i along b and 0.60 + 14i at 6° from a."]}, "run_times": {"this_property": ["r²SCAN single point with independent-particle optics (10 atoms, 405 k-points, 171 bands, k·p interpolation between the k-points): 79 s on 16 vCPUs (AMD EPYC)."]}}